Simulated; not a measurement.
{"formula": "TlAgI2", "space_group": "I4/mcm", "property": "band gap under pressure", "method": {"name": "r²SCAN+rVV10, from cells of slightly less and more volume with the shape and atoms relaxed, at 0 K", "program": "dft", "known_error": "In our tests of r²SCAN on nine mostly stiff crystals without moments, the gap's dE/d ln V was on average 1.0 eV from the measured one and its dE/dP 7 meV per GPa, though a soft crystal's error per GPa can be many times that."}, "notes": ["The slopes leave out spin–orbit coupling, which can change them.", "The remaining notes are on the crystal's structure and ground state.", "r²SCAN+rVV10 puts Cu's and Ag's filled d levels too high, so such a compound's gap is typically 1 to 2 eV too narrow, and can close.", "With spin–orbit coupling a gap in r²SCAN+rVV10 is usually too narrow, so it needn't be nearer the real one than the gap without."], "caution": "The crystal's structure or ground state is in some doubt; see the notes after the results.", "structure": {"cell": {"a": 8.285, "c": 7.673}, "sites": [["Tl", "4a", 0, 0, 0.25], ["Ag", "4b", 0, 0.5, 0.25], ["I", "8h", 0.1821, 0.6821, 0]], "relaxed_in": "r²SCAN+rVV10", "starting_structure": "a measured one from the Crystallography Open Database"}, "values": {"gap_slope_with_pressure_meV_per_GPa": -110, "gap_slope_with_log_volume_eV": 2.71, "least_direct_gap_slope_with_log_volume_eV": 2.71, "hydrostatic_bulk_modulus_GPa": 24.7}, "ground_state": {"method": "r²SCAN+rVV10", "program": "dft", "energy_above_hull_meV_per_atom": 0, "band_gap_eV": 1.76, "band_gap_with_spin_orbit_eV": 1.45, "magnetic_order": "none"}, "notes_on_the_results": {"notes": ["With 2% less and more volume (steps of 0.02 in ln V), and the shape and atoms relaxed, the pressure changes by +0.52 and −0.47 GPa, which is a bulk modulus of 24.7 GPa. Each 1% of volume changes a by 0.36% and c by 0.27%.", "The r²SCAN+rVV10 gap changes by −56 meV when squeezed and by +52 meV when stretched, so dE/d ln V is 2.71 eV and dE/dP is −109.9 meV per GPa.", "The gap stays direct, so the least direct gap has nearly the same slope.", "The remaining notes are on the crystal's structure and ground state.", "Learned potentials relaxed some other structures of this formula and put them higher, and DFT didn't calculate them, so one may still be lower."]}, "run_times": {"this_property": ["r²SCAN+rVV10 relaxation in a fixed cell, 5 runs (8 atoms, 192 k-points): from 6 s (1 step) to 13 s (3 steps) on 16 vCPUs (AMD EPYC), summing to 43 s.", "r²SCAN+rVV10 single point with band energies, 3 runs (8 atoms, 32 k-points): from 7 s (bands at 13 k-points) to 10 s (bands at 28 k-points) on 4 vCPUs (AMD EPYC), summing to 25 s.", "Together these used 13 vCPU-minutes."]}}